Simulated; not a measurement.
{"formula": "MgHg3Se4", "space_group": "P-43m", "property": "point defect", "of": {"defect": "Li on Mg's site"}, "method": {"name": "HSE06 supercell at one k-point, with the atoms held where r²SCAN+rVV10 left them after a search in PBEsol, and corrected for its size", "program": "VASP 6.6.1, with our DFT code for the band gap and the permittivities, and pydefect 0.10.1 for the correction"}, "notes": ["This Li has no valence electron left to give once the defect's charge is −1, so at +1 the further holes are on the host's atoms. Only the nearest neighbours are listed, so longer bonds may be left out.", "The remaining notes are on the crystal's structure and ground state.", "The ground state's two gaps alone don't show whether spin–orbit coupling has inverted the bands."], "caution": "Some of these results are doubtful; see the notes after them.", "structure": {"cell": {"a": 6.089}, "sites": [["Mg", "1a", 0, 0, 0], ["Hg", "3c", 0, 0.5, 0.5], ["Se", "4e", 0.2437, 0.2437, 0.2437]], "relaxed_in": "r²SCAN+rVV10", "starting_structure": "a calculated one, made by putting other elements into a structure from the Materials Project or the Crystallography Open Database and relaxing it with the learned potential PET-OMat"}, "values": {"host_band_gap_eV": 0.77, "stable_charges": [1, -1], "transition_levels": [{"charges": "+1/-1", "above_valence_band_eV": 0.24, "below_conduction_band_eV": 0.53}]}, "ground_state": {"method": "r²SCAN+rVV10", "program": "our DFT code", "energy_above_hull_meV_per_atom": 37, "magnetic_order": "none"}, "notes_on_the_results": {"notes": ["Charges from +1 to −1 were calculated, in a supercell of 48 atoms whose images lie 10.5 Å apart. There, at one mean-value k-point, away from Γ, VASP relaxed ten defect structures with PBEsol, and then, with r²SCAN+rVV10, the best at each charge that the defect held. A relaxation stops, often at its first step in the second functional, once it is predicted to gain under 4 meV more in the first or 8 meV in the second, and that gain is counted. One that runs out of steps may have up to 50 meV left. The size correction (after Kumagai and Oba) uses a static permittivity of 18.2, from our DFT code's perturbation theory with r²SCAN. That functional gives this crystal a direct gap of only 0.33 eV, so the permittivity is a rough one, from a coarse k-mesh that avoids the points of high symmetry.", "VASP then ran HSE06 on two of the defect's structures and on the perfect cell, with the atoms held. Those are the states that were stable in r²SCAN or might become so, and the hybrid hasn't tested any other charge. The valence-band top is the perfect cell's highest level, moved by r²SCAN's step from its k-point to the true top, and the gap of 0.8 eV is HSE06's by our DFT code. These values leave out spin–orbit coupling, which narrows the ground state's gap by 0.10 eV.", "As the Fermi level rises through the gap, the defect's charge goes from +1 to −1. (+1/−1) lies 0.24 eV above the valence-band top and 0.53 eV below the conduction-band bottom. It takes more than one electron at once (negative U), and there the charge 0 lies 0.21 eV higher by a hydrogen-like estimate.", "Counting from the valence-band top, the study from r²SCAN+rVV10's energies, in the same gap, has (+1/−1) at 0.07 eV.", "At a charge of −1, it has 4 Se at 2.50 Å, where Mg had 4 Se at 2.57 Å. At a charge of +1, it has 4 Se at 2.40 to 2.53 Å, where Mg had 4 Se at 2.57 Å, and lies 0.5 Å off the site, and 2 Se atoms have moved 0.9 Å off their sites, and two Se have formed a bond of 2.41 Å.", "Another form of this crystal is 1 meV per atom lower, so this one may be unstable to a distortion that this supercell can't hold.", "The remaining notes are on the crystal's structure and ground state.", "In r²SCAN+rVV10, a gap as narrow as this crystal's is often half the real one, or less."], "on_the_method": {"known_error": "Only two deep acceptors' levels were checked, which were 0.06 and 0.13 eV deeper than measured."}}, "run_times": {"this_property": ["Our DFT code, r²SCAN single point, 2 runs (8 atoms): 5 s (54 k-points) and 7 s (256 k-points) on 4 vCPUs (AMD EPYC).", "Our DFT code, r²SCAN single point with band energies, 3 runs (8 atoms, 5×5×5 k-mesh): from 6 s (bands at 2 k-points) to 10 s (bands at 36 k-points) on 4 vCPUs (AMD EPYC), summing to 25 s.", "Our DFT code, HSE06 single point with band energies (8 atoms, 5×5×5 k-mesh, bands at 1 k-point): 47 s on 16 vCPUs (AMD EPYC).", "Our DFT code, r²SCAN single point with band energies (8 atoms, 5×5×5 k-mesh, bands at 4 k-points): 7 s on 4 vCPUs (AMD EPYC).", "Our DFT code, r²SCAN DFPT permittivity and Born charges with their ground state (8 atoms, 32 k-points): 3.6 min on 4 vCPUs (AMD EPYC).", "Our DFT code, r²SCAN DFPT Γ-point phonons with their ground state (8 atoms, 32 k-points): 11 min on 4 vCPUs (AMD EPYC).", "pydefect, finite-size charge corrections, 11 runs: 2 to 3 s each on 4 vCPUs, summing to 30 s.", "Its runs, timed or not, include those on the perfect crystal, and the semilocal search for the defect's structures."]}}